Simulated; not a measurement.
{"formula": "V5Mn", "space_group": "C2/m", "property": "relaxed structure and formation energy", "method": {"name": "r²SCAN", "program": "dft", "known_error": "On magnetic metals in our tests, it missed measured formation enthalpies by 0.08 eV per atom and volumes by 2% on average. Its competing phases and elements may have used any of our builds. Put on one zero, their energies agreed within 0.13 meV per atom in nine of ten, but about one magnetic run in fifty ended in another state."}, "notes": ["A learned potential took the relaxation's first steps, and DFT finished it. No distortion of lower symmetry was looked for, except any that an order of spins or orbitals brings, so the crystal may be unstable against one.", "The hull is built from a list of measured and predicted phases of these elements, in the same method. Most of those were relaxed by a learned potential and then loosely by DFT, which in a few left the potential's cell as it was.", "In our tests the cohesive energies of 22 transition metals missed by 0.4 eV per atom on average, and a compound carries its elements' errors in proportion.", "The states at the Fermi level are averaged over about 0.1 eV.", "A label such as V1 counts that element's sites, in the structure's order.", "The formation energy is relative to bcc V and antiferromagnetic δ-Mn (lower in r²SCAN than its usual form).", "Our list of phases has no other structure of this formula, so none was compared."], "caution": "Some of these results are doubtful; see the notes after them.", "structure": {"cell": {"a": 9.44, "b": 2.93, "c": 5.915, "beta": 110.48}, "sites": [["V", "2a", 0, 0, 0], ["V", "4i", 0.3371, 0, 0.1761], ["V", "4i", 0.3371, 0, 0.6649], ["Mn", "2c", 0, 0, 0.5]], "relaxed_in": "r²SCAN", "before_relaxation": {"source": "a calculated one from the Alexandria database", "space_group": "C2/m", "cell": {"a": 9.408, "b": 2.932, "c": 5.926, "beta": 109}, "sites": [["V", "2a", 0, 0, 0], ["V", "4i", 0.3366, 0, 0.1744], ["V", "4i", 0.338, 0, 0.6631], ["Mn", "2c", 0, 0, 0.5]]}}, "values": {"formation_energy_eV_per_atom": -0.06, "energy_above_hull_meV_per_atom": 15, "cohesive_energy_eV_per_atom": 4.49, "band_gap_eV": 0.0, "states_at_fermi_level_per_eV_per_atom": 1.02, "unenhanced_sommerfeld_coefficient_mJ_per_K2_per_mol_of_atoms": 2.41, "density_g_per_cm3": 6.71, "volume_Å3_per_atom": 12.77, "magnetic_order": "antiferromagnetic", "kind_of_order_is_decided_in_this_method": false, "net_moment_μB_per_formula_unit": 0.0, "dimensions_of_bonding": 3, "is_polar": false, "nearest_neighbours_Å": {"V–Mn": 2.47, "V–V": 2.51}, "neighbours": {"V1": "12 V (8 at 2.51 to 2.59 and 4 at 2.93 to 2.98 Å) and 2 Mn at 2.96 Å", "V2": "2 Mn at 2.47 Å and 12 V at 2.59 to 3.02 Å", "V3": "11 V at 2.51 to 3.02 Å and 3 Mn (2 at 2.55 and 1 at 2.98 Å)", "Mn": "12 V (8 at 2.47 to 2.55 and 4 at 2.96 to 2.98 Å) and 2 Mn at 2.93 Å"}, "lowest_mixture_of_other_formulas": [{"formula": "V", "share_of_atoms": 0.667}, {"formula": "VMn", "space_group": "Pm-3m", "share_of_atoms": 0.333, "formation_energy_eV_per_atom": -0.224, "structure_is_from": "the Materials Project"}], "energy_above_that_mixture_meV_per_atom": 15}, "notes_on_the_results": {"notes": ["The relaxed crystal is itself among the listed phases, one from Alexandria.", "The magnetic order is undecided, since the lowest states are too close to rank with confidence. Only some starts reach its moments, and DFT often gives such a metal moments that the real one lacks, so this one's may not be real."]}, "run_times": {"relaxation_and_ground_state": ["The learned potential PET-OMat, first guess at the structure, which DFT may not use (6 atoms): 11 s on 4 vCPUs (AMD EPYC).", "r²SCAN single point, 23 runs (6 atoms): from 8 s (648 k-points, light settings) to 50 s (648 k-points, spin-polarised, light settings) on 4 vCPUs (AMD EPYC), summing to 8.1 min.", "r²SCAN single point, 13 runs (spin-polarised): from 12 s (12 atoms, 324 k-points, light settings) to 2.1 min (24 atoms, 200 k-points, light settings) on 16 vCPUs (AMD EPYC), summing to 6.8 min.", "r²SCAN relaxation, 10 runs (spin-polarised): from 17 s to 98 s (both of those: 6 atoms, 525 k-points, 8 steps) on 16 vCPUs, summing to 8.3 min.", "r²SCAN single point, 2 runs (6 atoms, spin-polarised, light settings): 76 s (525 k-points) and 83 s (540 k-points) on 4 vCPUs (AMD EPYC).", "r²SCAN single point, 3 runs (spin-polarised, light settings): from 27 s (6 atoms, 640 k-points) to 1.9 min (12 atoms, 320 k-points) on 16 vCPUs (AMD EPYC), summing to 2.8 min.", "r²SCAN single point with band energies (12 atoms, 576 k-points, bands at 424 k-points, spin-polarised): 52 s on 16 vCPUs (AMD EPYC).", "Together these used 5.8 vCPU-hours."]}}